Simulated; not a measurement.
{"material": "amorphous SiO₂/largely crystalline HfO₂ with an oxide layer of Nb", "family": "dipole layers between amorphous silica and largely crystalline hafnia", "design": {"dopant": "Nb", "codopant": null, "share": 50}, "added_cations_1e14_per_cm2": {"Nb": 7.26}, "method": "Learned potentials made this structure. NEP89 quenched the two films, and PET-MAD relaxed them, and then, with every mass set to 25 u, melted the middle of the stack at 5000 K, held it at 3200 K for 4.5 ps, cooled it to 1400 K in 9 ps and then to 100 K, and relaxed it. r²SCAN at 500 eV (PAW, Γ point, dipole correction) then relaxed it for up to 12 steps, towards 0.12 eV/Å. Atoms tagged 0 stayed where the potentials put them, and those tagged 2 moved as one body. The undoped stacks' and crystalline oxides' values were calculated beforehand in the DFT code, with the same PAW files. A threshold shift is the vacuum step of a blank, which is the same stack with a layer of HfO₂, less this stack's.", "check_against_measurements": "This method missed its check: for six elements, differences between mean shifts were 0.32 V off, where 0.25 was allowed and predicting no change gives 0.44. That supports a large change's direction, and not its size. The other quantities are unchecked. No measured shift was compared for Nb.", "limits": "There is no silicon channel, gate metal or fixed charge, and the layer was put at the interface by hand. The potentials have no explicit long-range electrostatics. PET-MAD's energies favour large dipoles more than r²SCAN's do, so it probably exaggerates differences between layers. The slab's free faces can set its gap. The melt's height is fixed by an assumed volume for each oxide, which the added thickness mostly repeats.", "note": "This is one small glass. Its step scatters from glass to glass by 0.6 to 1.2 V, depending on the layer, so only the mean of many is a prediction. A state's shares are as the DFT code divides it among the atoms, and another division would give other shares.", "zero_of_the_shifts": "The blank only adds HfO₂ to HfO₂, which should shift nothing, yet its vacuum step lies 0.26 ± 0.05 V from that of the stack with no layer, for an unknown cause. So the zero of these shifts is unsure by about that much, and those from the blank were mostly more negative than the measured ones. This layer's mean shift is negative from the blank and positive from the stack with no layer, so the calculation doesn't show which way it moves a threshold.", "threshold_shift_of_all_cells_V": {"mean": -0.194, "standard_error": 0.054, "cells": 128, "mean_from_the_stack_with_no_layer": 0.071}, "r2SCAN": {"vacuum_step_hafnia_less_silica_eV": -1.657, "slab_gap_eV": 3.158, "highest_filled_state_shares": {"O": 0.96, "Si": 0.01, "Hf": 0.01, "Nb": 0.02}, "lowest_empty_state_shares": {"O": 0.3, "Si": 0.01, "Hf": 0.03, "Nb": 0.66}, "threshold_shift_V": -0.249, "largest_force_left_eV_per_angstrom": 0.466, "dopants": {"Nb": {"effective_coordination_number": 4.87, "oxygen_bond_angstrom": 1.935, "share_of_its_oxygens_on_Si": 0.31, "share_of_its_oxygens_on_Hf": 0.38}}, "Si_O_Si_bridges": 42, "oxygens_on_one_Si": 12, "O_O_bonds": 0}, "structure_from_the_learned_potentials": {"cell_angstrom": [10.5, 10.5, 30.0], "elements": "O O O O O Si O Si O O O O Si O Si O Si O Si O O O O Si O Si Si Si O Si O O O Si O Si Si O Si Si O O Si O O Si O Si O O O O O O O Si Si O O O O Si O O O O O O Si O O Si O Hf O O O O Hf Hf O O Hf O O Hf O O Hf O Hf O O O O O Hf O Hf O O O O O O O Hf O O O Hf Hf Hf O O Hf O Hf Hf O O O Hf Hf Hf O O O O O O Hf Hf Hf O O Hf O O O O O O Hf Nb Nb O O O Nb O Nb Nb O Nb O Nb O O O O O O O O Nb O O O O O O", "tags": "0001011101010110011000000001011011100000001011011100110001011111101111011222212112112211212122221211222212212112211212122211112221121112111112121111111111111111111111111111", "positions_angstrom": [[1.98, 3.914, 8.03], [7.871, 2.614, 8.148], [5.545, 5.747, 6.652], [6.396, 1.262, 10.088], [4.013, 0.08, 6.072], [10.373, 2.074, 10.32], [6.042, 5.268, 10.631], [10.318, 4.8, 11.479], [9.98, 6.447, 5.27], [9.286, 6.34, 14.872], [4.756, 4.007, 8.419], [5.305, 8.557, 10.657], [0.583, 4.335, 8.759], [5.662, 2.365, 12.502], [4.096, 9.329, 11.448], [0.914, 9.46, 9.009], [7.845, 2.907, 6.533], [10.356, 3.157, 11.544], [1.989, 0.006, 9.58], [8.814, 4.104, 6.012], [8.344, 1.584, 5.697], [6.611, 7.559, 8.329], [1.002, 4.284, 5.616], [5.262, 9.753, 6.688], [1.362, 9.98, 6.496], [8.335, 0.04, 6.22], [10.143, 5.045, 6.11], [8.266, 5.843, 16.033], [5.351, 8.254, 6.064], [2.296, 2.854, 14.32], [7.134, 0.237, 19.001], [2.798, 0.661, 8.323], [8.799, 5.395, 11.614], [5.957, 1.036, 11.643], [2.117, 7.953, 17.679], [9.176, 7.733, 5.908], [5.084, 4.227, 6.85], [10.095, 8.07, 7.205], [2.203, 3.553, 6.442], [0.196, 9.522, 7.561], [6.27, 3.27, 6.282], [4.989, 9.603, 8.275], [6.325, 3.043, 13.808], [9.394, 0.018, 7.475], [9.008, 1.214, 10.198], [4.653, 5.185, 9.71], [2.123, 1.965, 6.137], [2.611, 4.954, 12.225], [1.798, 1.55, 17.096], [3.407, 4.883, 10.781], [6.756, 10.362, 6.559], [8.835, 9.25, 5.291], [3.305, 6.0, 13.245], [4.537, 0.336, 11.704], [10.26, 2.956, 8.932], [2.582, 0.539, 6.724], [6.294, 7.138, 6.782], [2.838, 9.49, 10.471], [7.734, 7.048, 6.101], [2.635, 3.481, 12.889], [7.695, 3.355, 10.667], [7.305, 4.658, 11.512], [6.883, 4.418, 13.085], [1.012, 5.388, 12.419], [1.212, 1.174, 10.409], [10.331, 5.324, 7.713], [4.381, 6.711, 9.109], [0.55, 5.201, 10.083], [7.726, 2.096, 9.67], [3.249, 1.505, 14.456], [3.7, 4.014, 6.034], [5.279, 8.136, 9.102], [0.088, 0.1, 18.965], [1.893, 7.47, 23.202], [5.39, 0.788, 24.73], [0.142, 1.101, 22.904], [5.389, 3.595, 24.668], [0.325, 5.379, 19.116], [8.893, 2.22, 23.197], [5.317, 1.194, 19.309], [1.87, 10.355, 20.766], [1.89, 0.788, 24.725], [3.562, 3.837, 20.576], [7.714, 8.19, 18.835], [5.394, 8.848, 24.676], [5.394, 7.472, 23.207], [9.164, 8.563, 16.52], [1.907, 7.808, 21.053], [3.643, 10.136, 24.302], [8.984, 6.002, 17.439], [0.144, 10.138, 24.3], [5.316, 4.992, 20.995], [3.642, 1.102, 22.91], [8.893, 6.035, 24.727], [5.388, 6.034, 24.73], [7.146, 8.88, 22.725], [1.782, 1.311, 19.239], [0.142, 6.354, 22.908], [8.937, 1.333, 19.281], [5.632, 7.662, 21.043], [1.891, 6.034, 24.723], [3.642, 6.355, 22.907], [1.889, 3.595, 24.662], [7.142, 6.356, 22.914], [5.481, 2.476, 20.901], [3.636, 3.624, 22.713], [0.14, 4.884, 24.292], [3.616, 10.415, 18.913], [0.142, 8.875, 22.722], [5.462, 8.425, 17.614], [0.229, 3.994, 20.603], [3.638, 4.884, 24.294], [5.391, 2.22, 23.201], [8.896, 5.016, 20.734], [3.567, 2.486, 19.041], [7.144, 10.138, 24.306], [7.409, 2.851, 18.772], [1.891, 2.22, 23.194], [7.242, 9.223, 20.577], [1.896, 8.846, 24.671], [8.891, 3.596, 24.666], [0.137, 3.626, 22.709], [1.861, 6.682, 19.322], [7.203, 3.898, 20.539], [0.099, 9.242, 20.607], [7.03, 10.074, 15.733], [7.14, 3.629, 22.715], [7.142, 1.105, 22.916], [8.894, 8.847, 24.679], [1.01, 8.428, 13.508], [9.057, 1.542, 16.973], [7.14, 4.885, 24.299], [7.238, 2.547, 16.513], [3.572, 9.246, 20.682], [8.888, 10.375, 20.824], [8.897, 0.789, 24.727], [9.039, 6.516, 19.312], [1.908, 2.51, 21.023], [1.999, 5.068, 20.864], [5.478, 1.818, 17.304], [8.766, 2.498, 21.01], [3.651, 8.878, 22.72], [3.744, 5.34, 19.031], [8.894, 7.474, 23.207], [7.34, 8.574, 16.926], [0.222, 1.071, 15.959], [5.424, 3.083, 15.176], [3.722, 8.069, 15.503], [5.377, 10.219, 20.788], [3.803, 1.96, 16.214], [3.764, 0.048, 16.4], [2.645, 7.583, 14.059], [5.262, 6.352, 19.668], [7.695, 4.343, 15.988], [8.008, 10.379, 14.053], [0.143, 2.607, 19.168], [3.667, 8.872, 17.262], [0.107, 7.834, 19.238], [7.027, 6.965, 16.025], [0.698, 9.839, 15.779], [7.467, 2.049, 14.47], [2.862, 3.58, 15.69], [6.923, 5.641, 19.169], [8.82, 7.798, 21.092], [8.787, 8.747, 13.843], [10.343, 7.956, 15.004], [0.783, 2.438, 14.684], [7.088, 0.157, 12.411], [3.832, 7.785, 19.337], [1.337, 6.906, 15.397], [3.685, 8.613, 12.801], [9.586, 0.7, 14.339]]}, "structure_after_r2SCAN": {"cell_angstrom": [10.5, 10.5, 30.0], "elements": "O O O O O Si O Si O O O O Si O Si O Si O Si O O O O Si O Si Si Si O Si O O O Si O Si Si O Si Si O O Si O O Si O Si O O O O O O O Si Si O O O O Si O O O O O O Si O O Si O Hf O O O O Hf Hf O O Hf O O Hf O O Hf O Hf O O O O O Hf O Hf O O O O O O O Hf O O O Hf Hf Hf O O Hf O Hf Hf O O O Hf Hf Hf O O O O O O Hf Hf Hf O O Hf O O O O O O Hf Nb Nb O O O Nb O Nb Nb O Nb O Nb O O O O O O O O Nb O O O O O O", "tags": "0001011101010110011000000001011011100000001011011100110001011111101111011222212112112211212122221211222212212112211212122211112221121112111112121111111111111111111111111111", "positions_angstrom": [[1.98, 3.914, 8.03], [7.871, 2.614, 8.148], [5.545, 5.747, 6.652], [6.468, 1.336, 10.126], [4.013, 0.08, 6.072], [10.424, 2.094, 10.332], [6.152, 5.317, 10.566], [10.463, 4.833, 11.48], [9.98, 6.447, 5.27], [9.824, 6.497, 14.582], [4.756, 4.007, 8.419], [5.388, 8.642, 10.625], [0.583, 4.335, 8.759], [5.838, 2.466, 12.538], [4.216, 9.449, 11.421], [0.914, 9.46, 9.009], [7.845, 2.907, 6.533], [10.448, 3.188, 11.548], [2.006, -0.002, 9.588], [8.814, 4.104, 6.012], [8.344, 1.584, 5.697], [6.611, 7.559, 8.329], [1.002, 4.284, 5.616], [5.262, 9.753, 6.688], [1.362, 9.98, 6.496], [8.335, 0.04, 6.22], [10.143, 5.045, 6.11], [8.746, 6.04, 15.7], [5.351, 8.254, 6.064], [2.73, 2.864, 14.249], [7.662, 0.645, 18.926], [2.798, 0.661, 8.323], [8.959, 5.473, 11.543], [6.064, 1.119, 11.687], [2.62, 8.27, 17.42], [9.176, 7.733, 5.908], [5.084, 4.227, 6.85], [10.095, 8.07, 7.205], [2.203, 3.553, 6.442], [0.196, 9.522, 7.561], [6.27, 3.27, 6.282], [4.989, 9.603, 8.275], [6.607, 3.159, 13.775], [9.394, 0.018, 7.475], [9.058, 1.236, 10.236], [4.737, 5.207, 9.671], [2.123, 1.965, 6.137], [2.784, 4.947, 12.159], [2.368, 1.656, 16.959], [3.502, 4.874, 10.701], [6.756, 10.362, 6.559], [8.835, 9.25, 5.291], [3.59, 5.98, 13.123], [4.617, 0.465, 11.676], [10.26, 2.956, 8.932], [2.582, 0.539, 6.724], [6.294, 7.138, 6.782], [2.893, 9.536, 10.515], [7.734, 7.048, 6.101], [2.899, 3.471, 12.789], [7.831, 3.431, 10.617], [7.457, 4.753, 11.43], [7.116, 4.521, 13.017], [1.201, 5.366, 12.405], [1.248, 1.177, 10.414], [10.331, 5.324, 7.713], [4.407, 6.744, 9.123], [0.663, 5.21, 10.069], [7.798, 2.132, 9.677], [3.769, 1.596, 14.408], [3.7, 4.014, 6.034], [5.303, 8.159, 9.098], [0.634, 0.465, 18.724], [2.442, 7.906, 22.979], [5.94, 1.222, 24.506], [0.692, 1.536, 22.68], [5.939, 4.03, 24.444], [0.787, 5.751, 18.827], [9.443, 2.655, 22.974], [5.86, 1.582, 19.192], [2.371, 10.767, 20.596], [2.44, 1.223, 24.502], [4.12, 4.278, 20.329], [8.279, 8.603, 18.622], [5.944, 9.283, 24.453], [5.943, 7.907, 22.983], [9.632, 8.933, 16.138], [2.419, 8.214, 20.84], [4.193, 10.571, 24.078], [9.242, 6.608, 17.149], [0.694, 10.573, 24.076], [5.845, 5.411, 20.702], [4.192, 1.537, 22.686], [9.443, 6.47, 24.504], [5.938, 6.469, 24.506], [7.696, 9.315, 22.501], [2.348, 1.678, 19.06], [0.692, 6.789, 22.684], [9.481, 1.707, 19.105], [6.168, 8.04, 20.77], [2.441, 6.469, 24.5], [4.192, 6.79, 22.684], [2.438, 4.03, 24.439], [7.692, 6.79, 22.691], [5.983, 2.903, 20.744], [4.186, 4.059, 22.489], [0.69, 5.319, 24.069], [4.176, 10.87, 18.788], [0.692, 9.31, 22.498], [6.025, 8.084, 17.554], [0.736, 4.366, 20.359], [4.188, 5.32, 24.07], [5.941, 2.655, 22.977], [9.436, 5.425, 20.533], [4.119, 2.93, 18.768], [7.693, 10.573, 24.082], [7.828, 3.221, 18.592], [2.441, 2.654, 22.97], [7.786, 9.633, 20.372], [2.445, 9.281, 24.448], [9.441, 4.031, 24.443], [0.687, 4.061, 22.486], [2.356, 7.037, 19.13], [7.7, 4.345, 20.336], [0.642, 9.616, 20.384], [7.281, 9.937, 15.574], [7.69, 4.064, 22.491], [7.692, 1.54, 22.693], [9.444, 9.282, 24.456], [1.499, 8.455, 13.268], [9.474, 1.762, 16.918], [7.69, 5.32, 24.075], [7.726, 2.774, 16.425], [4.082, 9.684, 20.483], [9.462, 10.763, 20.638], [9.447, 1.224, 24.504], [9.557, 6.909, 19.113], [2.473, 2.933, 20.803], [2.499, 5.476, 20.596], [5.995, 1.897, 17.141], [9.332, 2.931, 20.79], [4.201, 9.313, 22.496], [4.267, 5.793, 18.788], [9.443, 7.909, 22.984], [7.886, 8.5, 16.68], [0.66, 1.097, 15.89], [5.84, 3.36, 15.192], [4.31, 7.938, 15.402], [5.914, 10.606, 20.652], [4.258, 2.071, 16.182], [4.371, 0.086, 16.245], [3.107, 7.566, 13.994], [5.806, 6.835, 19.315], [8.384, 4.492, 15.817], [8.301, 10.438, 13.986], [0.699, 2.975, 18.935], [4.273, 8.919, 17.036], [0.643, 8.215, 19.002], [7.463, 7.061, 15.515], [1.319, 9.979, 15.492], [7.746, 2.122, 14.384], [3.284, 3.663, 15.564], [7.498, 6.026, 19.0], [9.376, 8.188, 20.862], [9.204, 8.953, 13.498], [10.804, 8.173, 14.708], [1.231, 2.38, 14.607], [7.177, 0.217, 12.46], [4.27, 8.234, 19.14], [1.746, 7.13, 15.328], [4.047, 8.724, 12.822], [9.833, 0.798, 14.499]]}, "run_times": ["melt and quench of 2 cells with the learned potential PET-MAD, 64 runs (172 atoms): 2,460 to 5,323 s each on 4 vCPUs (AMD EPYC, Intel Xeon).", "r²SCAN relaxation, 128 runs (172 atoms): 103 to 619 s each on 16 vCPUs (AMD EPYC, Intel Xeon).", "HSE06 single point, 4 runs (172 atoms): 422 to 573 s each on 16 vCPUs (AMD EPYC)."]}